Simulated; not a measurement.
{"formula": "Sc5Sb2", "space_group": "Cmcm", "property": "Bader charges", "method": {"name": "r²SCAN, with Bader's analysis of the density", "program": "our DFT code", "known_error": "In our tests on over 100 crystals, our DFT code's and VASP's mean charges of an element differed by 0.01 e in the median, and by about 0.3 e at most, in perchlorates, where our DFT code's match a calculation with all the electrons."}, "notes": ["Sites are numbered by element in the order of the structure's list, and are given only where an element's atoms differ by 0.05 e or more.", "A Bader charge is not an oxidation state: in a salt it's usually smaller, and in an alloy it also counts how the atoms share the space.", "Our own script averages the atoms' charges, and gives any maximum of the density on a bond between two like atoms of a non-metal or metalloid to those atoms.", "Electrons between the atoms, as in an electride, count as an atom's unless the density has a maximum there.", "The values leave out spin–orbit coupling."], "caution": "The crystal's structure or ground state is in some doubt; see the notes after the results.", "structure": {"cell": {"a": 4.254, "b": 36.491, "c": 4.233}, "sites": [["Sc", "4c", 0, 0.0343, 0.25], ["Sc", "4c", 0, 0.2499, 0.25], ["Sc", "4c", 0, 0.4645, 0.25], ["Sc", "4c", 0, 0.6099, 0.25], ["Sc", "4c", 0, 0.8238, 0.25], ["Sb", "4c", 0, 0.6901, 0.25], ["Sb", "4c", 0, 0.9046, 0.25]], "relaxed_in": "r²SCAN", "starting_structure": "a calculated one from the Alexandria database"}, "values": {"mean_charges_e": {"Sc": 0.91, "Sb": -2.16}, "charges_of_unlike_sites_e": {"Sc1": 0.78, "Sc2": 1.04, "Sc3": 0.57, "Sc4": 1.06, "Sc5": 1.11}, "mean_basin_volumes_Å3": {"Sc": 16.5, "Sb": 40.0}, "electrons_outside_the_atoms_per_formula_unit": 0.24}, "ground_state": {"method": "r²SCAN", "program": "our DFT code", "energy_above_hull_meV_per_atom": 22, "magnetic_order": "ferrimagnetic", "kind_of_order_is_decided_in_this_method": false}, "notes_on_the_results": {"notes": ["The density has maxima away from the nuclei, whose 0.24 electrons per formula unit belong to no atom.", "The remaining notes are on the crystal's structure and ground state.", "The magnetic order is undecided, since the lowest states are too close to rank with confidence. DFT often gives a metal weak moments that the real one lacks, so this one's may not be real."]}, "run_times": {"this_property": ["Our DFT code, r²SCAN single point with Bader charges (14 atoms, 256 k-points, spin-polarised): 55 s on 16 vCPUs (AMD EPYC)."]}}